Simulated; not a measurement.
{"formula": "Ca2InRh3O8", "space_group": "R3m", "property": "elastic stiffness", "method": {"name": "r²SCAN, from the stresses under strains of about 1% with the atoms relaxed, at 0 K", "program": "dft", "known_error": "In our tests of r²SCAN on semiconductors and insulators without moments, the bulk modulus was typically 6% from the measured one (167 crystals), and the shear modulus 4%, mostly too high (57)."}, "notes": ["The constants are the independent ones, in Voigt's notation, with x along a and y in the plane of a and b.", "The first three moduli are a polycrystal's, as Hill's means of Reuss's and Voigt's bounds, and they give the sound speeds and the Debye temperature. The hydrostatic bulk modulus is a single crystal's, in the limit of zero pressure. The minimum conductivity is Cahill's estimate of what vibrations alone would carry in the same solid fully disordered, at high temperature, and isn't the crystal's.", "An elastically stable crystal can still have unstable vibrations.", "The remaining notes are on the crystal's structure and ground state.", "The gap of an oxide of Zn, Cd, In or tetravalent Sn in r²SCAN is often half the real one."], "caution": "Some of these results are doubtful; see the notes after them.", "values": {"bulk_modulus_GPa": 156, "shear_modulus_GPa": 31.7, "young_modulus_GPa": 89.0, "poisson_ratio": 0.41, "elastically_stable": true, "elastic_constants_GPa": {"C11": 240, "C12": 145, "C13": 113, "C33": 199, "C44": 21.0, "C14": 15.7}, "density_g_per_cm3": 5.88, "hydrostatic_bulk_modulus_GPa": 155, "bulk_modulus_bounds_GPa": [155, 158], "shear_modulus_bounds_GPa": [24.9, 38.4], "universal_anisotropy_index": 2.7, "bulk_over_shear_modulus": 4.94, "young_moduli_along_x_y_z_GPa": [112, 112, 132], "linear_compressibilities_along_x_y_z_per_TPa": [1.68, 1.68, 3.12], "longitudinal_sound_speed_km_per_s": 5.81, "transverse_sound_speed_km_per_s": 2.32, "mean_sound_speed_km_per_s": 2.63, "debye_temperature_K": 335, "minimum_lattice_thermal_conductivity_W_per_m_K": 1.1}, "structure": {"cell": {"a": 6.359, "c": 15.287}, "sites": [["Ca", "3a", 0, 0, 0], ["Ca", "3a", 0, 0, 0.3796], ["In", "3a", 0, 0, 0.6161], ["Rh", "9b", 0.1694, 0.8306, 0.833], ["O", "3a", 0, 0, 0.2308], ["O", "3a", 0, 0, 0.7627], ["O", "9b", 0.1519, 0.8481, 0.1], ["O", "9b", 0.1764, 0.8236, 0.571]], "relaxed_in": "r²SCAN", "starting_structure": "a calculated one from the Alexandria database"}, "ground_state": {"method": "r²SCAN", "program": "dft", "energy_above_hull_meV_per_atom": 114, "magnetic_order": "none"}, "notes_on_the_results": {"notes": ["The crystal is so anisotropic that its polycrystal's shear modulus, and what follows from that, is only a rough guide."]}, "run_times": {"this_property": ["r²SCAN relaxation in a fixed cell for the elastic constants, 5 runs (14 atoms, 7×7×7 k-mesh): from 12 s (2 steps) to 40 s (6 steps) on 16 vCPUs (AMD EPYC), summing to 2.7 min."]}}